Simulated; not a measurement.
{"formula": "HfZr4Ge4", "space_group": "P4_12_12", "property": "relaxed structure and formation energy", "method": {"name": "r²SCAN", "program": "dft", "known_error": "On alloys and other crystals with few anions or none in our tests, it missed measured formation enthalpies by 0.05 eV per atom and volumes by 1.5% on average. Its competing phases and elements may have used any of our builds. Put on one zero, their energies agreed within 0.13 meV per atom in nine of ten, but about one magnetic run in fifty ended in another state."}, "notes": ["A learned potential took the relaxation's first steps, and DFT finished it. No distortion of lower symmetry was looked for, except any that an order of spins or orbitals brings, so the crystal may be unstable against one.", "The values with spin–orbit coupling rest on a further run, with no atom moved. All the others leave it out.", "The hull is built from a list of measured and predicted phases of these elements, in the same method. Most of those were relaxed by a learned potential and then loosely by DFT, which in a few left the potential's cell as it was.", "In our tests the cohesive energies of 22 transition metals missed by 0.4 eV per atom on average, and a compound carries its elements' errors in proportion.", "The states at the Fermi level are averaged over about 0.1 eV.", "A label such as Zr1 counts that element's sites, in the structure's order.", "The formation energy is relative to hcp Hf, ω-Zr (lower in r²SCAN than its usual form) and diamond Ge.", "Our list of phases has no other structure of this formula, so none was compared."], "structure": {"cell": {"a": 7.238, "c": 13.161}, "sites": [["Hf", "4a", 0.1712, 0.1712, 0], ["Zr", "8b", 0.0006, 0.344, 0.2197], ["Zr", "8b", 0.001, 0.8453, 0.1235], ["Ge", "8b", 0.0377, 0.3024, 0.8176], ["Ge", "8b", 0.1412, 0.8009, 0.9224]], "relaxed_in": "r²SCAN", "before_relaxation": {"source": "a guess, made by putting other elements into another crystal's structure, and relaxing or resizing it with learned potentials", "space_group": "P4_12_12", "cell": {"a": 7.243, "c": 13.23}, "sites": [["Hf", "4a", 0.172, 0.172, 0], ["Zr", "8b", 0.0006, 0.3437, 0.2201], ["Zr", "8b", 0.001, 0.8461, 0.1227], ["Ge", "8b", 0.0375, 0.3022, 0.8173], ["Ge", "8b", 0.1427, 0.8009, 0.9229]]}}, "values": {"formation_energy_eV_per_atom": -0.897, "energy_above_hull_meV_per_atom": 1, "cohesive_energy_eV_per_atom": 5.86, "band_gap_eV": 0.0, "states_at_fermi_level_per_eV_per_atom": 0.6, "unenhanced_sommerfeld_coefficient_mJ_per_K2_per_mol_of_atoms": 1.4, "density_g_per_cm3": 8.03, "volume_Å3_per_atom": 19.15, "magnetic_order": "none", "formation_energy_with_spin_orbit_eV_per_atom": -0.899, "band_gap_with_spin_orbit_eV": 0.0, "states_at_fermi_level_with_spin_orbit_per_eV_per_atom": 0.6, "dimensions_of_bonding": 3, "is_polar": false, "nearest_neighbours_Å": {"Zr–Ge": 2.66, "Hf–Ge": 2.76}, "neighbours": {"Hf": "6 Ge (2 at 2.76, 2 at 2.80 and 2 at 2.88 Å) and 8 Zr (2 at 3.12, 2 at 3.16 and 4 at 3.38 Å)", "Zr1": "7 Ge at 2.78 to 3.15 Å, 2 Hf at 3.38 Å and 5 Zr at 3.41 to 3.66 Å", "Zr2": "6 Ge at 2.66 to 2.85 Å, 2 Hf at 3.12 and 3.16 Å and 4 Zr at 3.41 to 3.68 Å", "Ge1": "6 Zr at 2.70 to 3.15 Å, 1 Ge at 2.73 Å and 2 Hf at 2.76 and 2.80 Å", "Ge2": "7 Zr at 2.66 to 3.13 Å, 1 Ge at 2.73 Å and 1 Hf at 2.88 Å"}, "lowest_mixture_of_other_formulas": [{"formula": "Zr5Ge4", "space_group": "P4_12_12", "share_of_atoms": 0.667, "formation_energy_eV_per_atom": -0.921, "structure_is_from": "the Materials Project"}, {"formula": "Hf3Zr2Ge4", "space_group": "P2_1/c", "share_of_atoms": 0.333, "formation_energy_eV_per_atom": -0.853, "structure_is_by_analogy": true}], "energy_above_that_mixture_meV_per_atom": 1}, "notes_on_the_results": {"notes": ["The relaxed crystal is itself among the listed phases, one built by analogy with a form of Zr₄TaGe₄.", "No lower state came from starting with parallel or opposed spins."]}, "run_times": {"relaxation_and_ground_state": ["The learned potential PET-MAD, first guess at the structure, which DFT may not use (36 atoms): 11 s on 4 vCPUs (AMD EPYC).", "r²SCAN single point (36 atoms, 16 k-points, spin-polarised): 77 s on 4 vCPUs (Intel Xeon).", "r²SCAN single point, 14 runs: from 17 s (36 atoms, 75 k-points, light settings) to 3.5 min (72 atoms, 32 k-points, spin-polarised, light settings) on 16 vCPUs (Intel Xeon), summing to 15 min.", "r²SCAN relaxation (36 atoms, 75 k-points, 5 steps): 50 s on 16 vCPUs (Intel Xeon).", "r²SCAN single point with band energies (36 atoms, 64 k-points, bands at 58 k-points): 79 s on 16 vCPUs (Intel Xeon).", "r²SCAN single point with density of states (36 atoms, 32 k-points, 256-point k-mesh for the density of states): 57 s on 16 vCPUs (Intel Xeon).", "r²SCAN+SOC single point with density of states (36 atoms, 32 k-points, 256-point k-mesh for the density of states): 5.8 min on 16 vCPUs (Intel Xeon).", "Together these used 6.4 vCPU-hours."]}}